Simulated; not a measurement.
{"formula": "SrMg4Ga", "space_group": "Cmcm", "property": "electric field gradients and quadrupole couplings", "method": {"name": "r²SCAN", "program": "dft", "known_error": "In our tests on 74 crystals, 83 quadrupole couplings of various elements lay typically 10% from the measured ones, and within 25% four times in five, though small ones can be far off."}, "notes": ["The gradients are for atoms at rest. Vzz is the tensor's principal value of largest size. A coupling is the size of eQVzz/h, for the isotope's tabulated quadrupole moment Q (Stone, IAEA, INDC(NDS)-0833, 2021). A site's number counts its element's sites in the structure's order."], "caution": "Some of these results are doubtful; see the notes after them.", "structure": {"cell": {"a": 4.461, "b": 17.728, "c": 7.806}, "sites": [["Sr", "4c", 0, 0.376, 0.25], ["Mg", "4a", 0, 0, 0], ["Mg", "4c", 0, 0.5806, 0.25], ["Mg", "8f", 0, 0.1863, 0.0619], ["Ga", "4c", 0, 0.7376, 0.25]], "relaxed_in": "r²SCAN", "starting_structure": "a calculated one from the Alexandria database"}, "values": {"sites": {"Sr": {"Vzz_1e21_V_per_m2": 3.7, "asymmetry": 0.32, "isotope": "87Sr", "quadrupole_coupling_size_MHz": 27.3, "highest_NQR_line_MHz": 4.51}, "Mg1": {"Vzz_1e21_V_per_m2": -0.99, "asymmetry": 0.23, "isotope": "25Mg", "quadrupole_coupling_size_MHz": 4.77, "highest_NQR_line_MHz": 1.42}, "Mg2": {"Vzz_1e21_V_per_m2": -0.94, "asymmetry": 0.31, "isotope": "25Mg", "quadrupole_coupling_size_MHz": 4.53, "highest_NQR_line_MHz": 1.33}, "Mg3": {"Vzz_1e21_V_per_m2": -0.55, "asymmetry": 0.93, "isotope": "25Mg", "quadrupole_coupling_size_MHz": 2.67, "highest_NQR_line_MHz": 0.714}, "Ga": {"Vzz_1e21_V_per_m2": -2.35, "asymmetry": 0.44, "Vzz_axis": "along a", "isotope": "69Ga", "quadrupole_coupling_size_MHz": 9.72, "highest_NQR_line_MHz": 5.01}}}, "ground_state": {"method": "r²SCAN", "program": "dft", "energy_above_hull_meV_per_atom": 33, "magnetic_order": "none"}, "notes_on_the_results": {"notes": ["By Löwdin's projections, Ga's p orbital along the axis of Vzz holds 1.25 electrons, and the two across it 1.22 each on average. These counts move charge from anions to cations, so they compare only between sites with like neighbours, and to about 0.03 electron. In our tests an imbalance of under 0.2 electron followed the gradient poorly.", "At Sr, Mg1, Mg2 and Mg3, a coarser mesh of k-points may change the gradient by up to a quarter, or by 0.04 × 10²¹ V/m² where it is small.", "Where the asymmetry is near 1, Vzz's sign and axis say little."]}, "run_times": {"this_property": ["r²SCAN single point with electric field gradients, 2 runs (12 atoms): 11 s (360 k-points) and 18 s (600 k-points) on 16 vCPUs (AMD EPYC).", "r²SCAN single point (12 atoms, 360 k-points): 12 s on 16 vCPUs (AMD EPYC).", "Together these used 11 vCPU-minutes."]}}